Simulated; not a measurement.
{"formula": "Mo2C", "space_group": "Pbcn", "property": "dilute substitutional solute", "of": {"solute": "W"}, "method": {"name": "r²SCAN supercell, relaxed in a fixed cell and corrected for its strain", "program": "dft", "known_error": "In pure non-magnetic metals, plain r²SCAN missed 22 measured heats of solution by 0.13 eV on average and up to 0.5, 32 changes of volume by 0.6 Å³ and up to 3.8, with transition metals' the worst, and 18 bindings with a vacancy by 0.07 eV and up to 0.2, and all three heats at saturation were 0.3 to 0.7 eV too high; no compound was checked."}, "notes": ["One atom of W took the place of one of Mo or C in a supercell of 48 atoms that repeats every 9.3 Å, and the atoms were relaxed in the fixed cell. Each of two unlike sites was calculated.", "No site between the atoms was calculated. Each relaxation kept its starting symmetry, so a lower form with less would have been missed. Zero-point motion and the entropy of vibrations are left out."], "values": {"replaces": "Mo", "heat_of_solution_from_its_element_eV": 0.06, "chemical_potential_of_the_replaced_atom_for_that_heat_from_its_element_eV": -0.08, "heat_of_solution_at_saturation_eV": 0.12, "change_of_volume_Å3_per_solute_atom": 0.0}, "structure": {"cell": {"a": 4.721, "b": 6.053, "c": 5.211}, "sites": [["Mo", "8d", 0.2456, 0.1223, 0.0797], ["C", "4c", 0, 0.3778, 0.25]], "relaxed_in": "r²SCAN", "starting_structure": "a calculated one from the Materials Project"}, "ground_state": {"method": "r²SCAN", "program": "dft", "energy_above_hull_meV_per_atom": 0, "magnetic_order": "none"}, "notes_on_the_results": {"notes": ["Its heat of solution on Mo is 0.06 eV, counted from bcc W (space group Im-3m). That is for the growth of the host that favours the solute most, with a chemical potential, counted from the element at 0 K, of −0.08 eV for Mo, in equilibrium with solid MoC from the Materials Project. It would be 6.83 eV on C, in the growth that favours each. So those differences aren't site preferences. In a growth in which the host is poorest in Mo, the W prefers the site of Mo to that of C by 6.93 eV. In a growth in which the host is poorest in C, the W prefers the site of Mo to that of C by 6.69 eV. At saturation the heat on Mo is 0.12 eV, with chemical potentials, counted from the elements at 0 K, of 0.00 eV for W and −0.02 eV for Mo, in equilibrium with elemental W and solid WC from the Materials Project. The higher that is, the less dissolves.", "Relaxing moves the nearest atoms: 3 C by under 0.01 Å on average. By the cell's stress and the host's bulk modulus, each atom of W would hardly change the crystal's volume, by 0.0 Å³. The W has next to no moment."]}, "run_times": {"this_property": ["Choice of a supercell: 1 s on 16 vCPUs (Intel Xeon).", "r²SCAN single point (12 atoms, 1,024 k-points): 49 s on 4 vCPUs (Intel Xeon Platinum 8259CL).", "r²SCAN single point, 6 runs: from 7 s (12 atoms, 1,024 k-points) to 3.5 min (48 atoms, 256 k-points) on 16 vCPUs (AMD EPYC), summing to 8.7 min.", "r²SCAN relaxation in a fixed cell, 4 runs (48 atoms, 3×3×3 k-mesh): from 30 s (4 steps) to 79 s (10 steps) on 16 vCPUs (AMD EPYC), summing to 3.4 min.", "Together these used 3.3 vCPU-hours.", "Its runs, timed or not, include those on the perfect crystal, but not any shared ones behind its elements' energies and its competing phases."]}}